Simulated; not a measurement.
{"formula": "AgCd2GaS4", "space_group": "Pmn2_1", "property": "point defect", "of": {"defect": "Cd on Ga's site"}, "method": {"name": "HSE06 supercell at one k-point, with the atoms held where r²SCAN left them after a search in PBEsol, and corrected for its size", "program": "VASP 6.6.1, with our DFT code for the band gap and the permittivities, and pydefect 0.10.1 for the correction", "known_error": "This sort of defect wasn't checked systematically, but donors' levels deeper than 0.1 eV were 0.3 eV from measured ones on average, and anion vacancies' 0.5 eV."}, "notes": ["Charges from +3 to −1 were calculated, in a supercell of 48 atoms whose images lie 9.6 Å apart. There, at one mean-value k-point, away from Γ, VASP relaxed twelve defect structures with PBEsol, and then, with r²SCAN, the best at each charge that the defect held. A relaxation stops, often at its first step in the second functional, once it is predicted to gain under 4 meV more in the first or 8 meV in the second, and that gain is counted. One that runs out of steps may have up to 50 meV left. The size correction (after Kumagai and Oba) uses a static permittivity of 8.8 to 9.2 by axis.", "Only the nearest neighbours are listed, so longer bonds may be left out.", "The remaining notes are on the crystal's structure and ground state.", "r²SCAN puts Cu's and Ag's filled d levels too high, so such a compound's gap is typically 0.6 to 1.1 eV too narrow, and can close."], "structure": {"cell": {"a": 8.178, "b": 6.926, "c": 6.631}, "sites": [["Ag", "2a", 0, 0.1596, 0], ["Cd", "4b", 0.2472, 0.3239, 0.496], ["Ga", "2a", 0, 0.8228, 0.4998], ["S", "2a", 0, 0.1338, 0.6146], ["S", "2a", 0, 0.8201, 0.1557], ["S", "4b", 0.2324, 0.6749, 0.6125]], "relaxed_in": "r²SCAN", "starting_structure": "a measured one from the Crystallography Open Database"}, "values": {"host_band_gap_eV": 2.22, "stable_charges": [0, -1], "transition_levels": [{"charges": "0/-1", "above_valence_band_eV": 0.39, "below_conduction_band_eV": 1.83}]}, "ground_state": {"method": "r²SCAN", "program": "our DFT code", "energy_above_hull_meV_per_atom": 0, "magnetic_order": "none"}, "notes_on_the_results": {"notes": ["VASP then ran HSE06 on four of the defect's structures and on the perfect cell, with the atoms held. Those are the states that were stable in r²SCAN or might become so, and the hybrid hasn't tested any other charge. The valence-band top is the perfect cell's highest level, moved by r²SCAN's step from its k-point to the true top, and the gap of 2.2 eV is HSE06's by our DFT code.", "As the Fermi level rises through the gap, the defect's charge goes from 0 to −1. (0/−1) lies 0.39 eV above the valence-band top and 1.83 eV below the conduction-band bottom. No positive state was found to be stable in the gap (though the crossing (+1/0) lies only 0.01 eV inside the valence band).", "Counting from the valence-band top, the study from r²SCAN's energies, in the same gap, has (0/−1) at 0.68 eV.", "At a charge of −1, it has 4 S at 2.52 Å, where Ga had 4 S at 2.28 Å. At a charge of 0, with one unpaired electron and 59% of the atoms' spin on five S and two Ag, it has 4 S at 2.52 Å, where Ga had 4 S at 2.28 Å."]}, "run_times": {"this_property": ["Our DFT code, r²SCAN single point (16 atoms, 36 k-points): 11 s on 4 vCPUs (AMD EPYC).", "Our DFT code, HSE06 single point (16 atoms, 36 k-points): 1.9 min on 16 vCPUs (AMD EPYC).", "Our DFT code, r²SCAN single point with band energies (16 atoms, 54 k-points, bands at 4 k-points): 26 s on 4 vCPUs (AMD EPYC).", "Our DFT code, r²SCAN DFPT Γ-point phonons, permittivity and Born charges with their ground state (16 atoms, 48 k-points, 180-point k-mesh for the density and further k-points of its own for the field's response): 3.2 min on 16 vCPUs (AMD EPYC).", "pydefect, finite-size charge corrections, 17 runs: 2 to 4 s each on 4 vCPUs (AMD EPYC), summing to 42 s.", "Its runs, timed or not, include those on the perfect crystal, and the semilocal search for the defect's structures."]}}